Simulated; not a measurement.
{"formula": "K4Sr(CN2)3", "space_group": "Im-3m", "property": "Bader charges", "method": {"name": "r²SCAN, with Bader's analysis of the density", "program": "our DFT code", "known_error": "In our tests on over 100 crystals, our DFT code's and VASP's mean charges of an element differed by 0.01 e in the median, and by about 0.3 e at most, in perchlorates, where our DFT code's match a calculation with all the electrons."}, "notes": ["A Bader charge is not an oxidation state: in a salt it's usually smaller, and in an alloy it also counts how the atoms share the space.", "Our own script averages the atoms' charges, and gives any maximum of the density on a bond between two like atoms of a non-metal or metalloid to those atoms.", "The remaining notes are on the crystal's structure and ground state.", "The gap in r²SCAN is typically 20 to 30% too narrow, by our tests."], "values": {"mean_charges_e": {"K": 0.82, "Sr": 1.62, "C": 1.64, "N": -1.64}, "mean_basin_volumes_Å3": {"K": 19.1, "Sr": 17.1, "C": 8.2, "N": 19.5}}, "structure": {"cell": {"a": 7.778}, "sites": [["K", "8c", 0.25, 0.25, 0.25], ["Sr", "2a", 0, 0, 0], ["C", "6b", 0, 0.5, 0.5], ["N", "12e", 0.3411, 0, 0]], "relaxed_in": "r²SCAN", "starting_structure": "a calculated one, made by putting other elements into a structure from the Materials Project or the Crystallography Open Database and relaxing it with the learned potential PET-OMat"}, "ground_state": {"method": "r²SCAN", "program": "our DFT code", "energy_above_hull_meV_per_atom": 5, "magnetic_order": "none"}, "run_times": {"this_property": ["Our DFT code, r²SCAN single point with Bader charges (14 atoms, 6×6×6 k-mesh): 17 s on 4 vCPUs (Intel Xeon)."]}}